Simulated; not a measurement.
{"formula": "Ti6Co2Ir", "space_group": "Immm", "property": "optical response and colour of a metal", "method": {"name": "r²SCAN", "program": "dft", "known_error": "In our tests on 21 metals, its reflectance near 633 nm missed the measured one by 4 percentage points in the median, but by 19 to 28 in copper, TiN and AuAl₂, and in an earlier test by 38 in VN."}, "notes": ["The spectrum is that of independent particles, without local fields or spin–orbit coupling. The free electrons' damping isn't calculated, but taken as 0.1 eV. The transitions between bands are smeared by 0.1 eV, and their lifetimes, which would smooth peaks and dips, are left out.", "A reflectance is a flat surface's at normal incidence, and the colour is that of its mirror reflection in daylight. They and ε are means over polarisations. The film is free-standing and has that mean ε, and the sunlight is AM1.5G. The sphere is far smaller than the wavelength, and a value for a range is a mean over photon energy. The dip is the lowest clear local minimum from 390 to 750 nm, and its place is only rough.", "The lowest plasmon is taken as the first energy at which ε₁ rises through zero with an ε₂ under 2, or under 5 if that zero is sharp. The strongest peak of energy loss can lie far higher. Over 8 eV ε₁ often grazes zero, so the plasmon can be many eV wide, and another zero could have counted. Its energy hasn't been tested against measurement.", "The remaining notes are on the crystal's structure and ground state.", "r²SCAN puts the magnetic metals Cr, Fe and Co too low in energy beside many of their compounds, so one that has been made can seem unstable, most of all where that element is among its competing phases."], "values": {"unscreened_plasma_energy_of_free_electrons_eV": 1.65, "polarisation_of_plasmon_and_onset": "none, as they are those of the mean ε", "lowest_plasmon_eV": 15.86, "interband_onset_eV": null, "reflectance_percent": {"450 nm": 56, "550 nm": 58, "633 nm": 58, "650 nm": 59}, "permittivity_at_633_nm": {"ε1": 4.6, "ε2": 31}, "dip_in_reflectance": {"wavelength_nm": 400, "reflectance_percent": 54}, "interband_ε2": {"0.5 eV": 75, "0.75 eV": 51, "1 eV": 40, "1.25 eV": 36, "1.5 eV": 34, "2 eV": 30, "3 eV": 20, "5 eV": 9.5}, "colour_CIELAB": {"L*": 81, "a*": 0, "b*": 2, "C*": 2}, "sunlight_absorbed_by_an_opaque_piece_percent": 41, "daylight_through_a_10_nm_film_percent": 15, "width_of_hyperbolic_range_eV": 0.0, "absorption_of_a_small_sphere_in_water_um2_per_um3": {"400 to 700 nm": 10, "700 to 1350 nm": 3.4}, "mean_interband_ε2_from_800_to_2500_nm": 44}, "structure": {"cell": {"a": 8.045, "b": 8.218, "c": 8.217}, "sites": [["Ti", "8l", 0, 0.2158, 0.1745], ["Ti", "8m", 0.2996, 0, 0.2412], ["Ti", "8n", 0.3174, 0.2872, 0], ["Co", "4e", 0.1478, 0, 0], ["Co", "4i", 0, 0, 0.3543], ["Ir", "2b", 0, 0.5, 0.5], ["Ir", "2d", 0.5, 0, 0.5]], "relaxed_in": "r²SCAN", "starting_structure": "a calculated one from the Alexandria database"}, "ground_state": {"method": "r²SCAN", "program": "dft", "energy_above_hull_meV_per_atom": 76, "magnetic_order": "none"}, "notes_on_the_results": {"notes": ["The free electrons' plasma energy is 1.65 eV (1.6 along a, 1.6 along b and 1.7 along c). With the transitions between bands, the lowest plasmon lies at 15.86 eV, where the mean ε₁ rises through zero and ε₂, with the free electrons' part, is 1.1.", "The mean ε₂ of the transitions between bands is already over 1 at 0.3 eV, the lowest energy that is looked at, so no onset is given. A clear window, in which it stays under 1 just above the plasmon, is looked for only where the plasmon lies under 5 eV.", "At 633 nm, depending on the polarisation, it reflects 59% along a, 57% along b and 59% along c, a contrast of 2 points.", "The absorption of a small sphere of it in water has no strong, clear peak between 0.5 and 5 eV, but rises to 53 μm² per μm³ by 5 eV. The sphere's plasmon needs ε₁ near −3.5 and a small ε₂.", "From 2.48 eV to 3.26 eV, ε₁ is negative for one polarisation and positive for another, and that is the widest of several such stretches. But to count as hyperbolic it has to be larger in size than ε₂ in both, and no such range is 0.05 eV wide. Within that stretch it comes nearest at 2.74 eV, where ε is −0.20 + 24i along a, 2.0 + 22i along b and −2.0 + 24i along c."]}, "run_times": {"this_property": ["r²SCAN single point with independent-particle optics (18 atoms, 6×6×6 k-mesh, 298 bands, k·p interpolation between the k-points): 1.7 min on 16 vCPUs (AMD EPYC)."]}}